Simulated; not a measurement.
{"formula": "Rb6HgS4", "space_group": "P6_3mc", "property": "orbital make-up of the electronic states", "method": {"name": "r²SCAN+rVV10, with Löwdin's projections of the states", "program": "our DFT code", "known_error": "In our tests on 61 crystals, our DFT code and VASP agreed within 0.05 eV on a centre and 1 point on a share nine times in ten, but another choice of orbitals often changes a share by 10 to 60% of itself, and typically moves a centre by 0.1 eV, or by 0.3 for an early metal's d and 0.7 for a metal's p."}, "notes": ["Our DFT code projects the states on free atoms' orbitals, made orthogonal by Löwdin's method, and our own script averages over energy, so counts and shares are approximate.", "A shell's centre is the mean energy of the middle 80% of its filled states, over all its element's atoms, and its marks are the means around their 10% and 90% points. Its count includes its share of the bonds, so a formally empty shell has one too.", "Energies are from the valence-band top, and states are counted down to −17 eV. A shell may have gaps between its marks, so its centre is a mean and needn't be a level. Weight in a distant band can pull a mark far out, and the centre too.", "The shares of the highest filled and the lowest empty state are means over any states that are degenerate with them. Those within 0.3 eV can differ, since a flatter band nearby can outweigh that state.", "These states are calculated without spin–orbit coupling, which would split Hg 5d and Rb 4p.", "The remaining notes are on the crystal's structure and ground state.", "The gap in r²SCAN+rVV10 is typically 20 to 30% too narrow, by our tests."], "caution": "Some of these results are doubtful; see the notes after them.", "values": {"filled_shells": {"Rb 4p": {"electrons_per_atom": 6.0, "centre_eV": -10.62, "lower_mark_eV": -11.2, "upper_mark_eV": -10.2}, "Hg 5d": {"electrons_per_atom": 10.0, "centre_eV": -5.59, "lower_mark_eV": -5.7, "upper_mark_eV": -4.9}, "S 3p": {"electrons_per_atom": 5.3, "centre_eV": -0.67, "lower_mark_eV": -2.3, "upper_mark_eV": -0.1}}, "shares_within_0.3_eV_of_the_valence_band_top_percent": {"S 3p": 90, "Hg 5d": 4, "the rest": 6}, "shares_within_0.3_eV_of_the_conduction_band_bottom_percent": {"S 3p": 12, "the rest": 88}, "shares_of_the_highest_filled_state_percent": {"S 3p": 92, "Hg 5d": 4, "the rest": 3}, "shares_of_the_lowest_empty_state_percent": {"S 3p": 7, "the rest": 93}}, "structure": {"cell": {"a": 10.343, "c": 7.876}, "sites": [["Rb", "6c", 0.1488, 0.8512, 0], ["Rb", "6c", 0.4732, 0.5268, 0.3212], ["Hg", "2b", "1/3", "2/3", 0.6987], ["S", "2b", "1/3", "2/3", 0.0344], ["S", "6c", 0.1937, 0.8063, 0.5999]], "relaxed_in": "r²SCAN+rVV10", "starting_structure": "a calculated one from the Materials Project"}, "ground_state": {"method": "r²SCAN+rVV10", "program": "our DFT code", "energy_above_hull_meV_per_atom": 0, "magnetic_order": "none"}, "notes_on_the_results": {"notes": ["The highest energy at which Rb 4p holds most of the states is −9.88 eV, and the next band begins 4.20 eV above that.", "The rest of the states lies in shells that aren't named, such as most elements' outer s, or in no orbital, as between the atoms. At the conduction-band bottom it is so large that the named shells are a poor description. Most metals' empty p shells aren't projected on, so their neighbours' counts and shares take in part of that weight."]}, "run_times": {"this_property": ["Our DFT code, r²SCAN+rVV10 single point with density of states (22 atoms, 36 k-points, 7×7×7 k-mesh for the density of states): 82 s on 16 vCPUs (AMD EPYC)."]}}